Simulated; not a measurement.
{"formula": "TlCu2O2(SeO4)2", "space_group": "C2/m", "property": "plasma frequency and Fermi velocity", "method": {"name": "r²SCAN", "program": "The DFT code and BoltzTraP2 26.3.1", "known_error": "In our tests on 28 metals, its plasma frequencies missed the measured ones by 13% in the median and were mostly too high, most of all in the magnets Fe and FeSn, at 1.7 and 2.6 times the measured."}, "notes": ["BoltzTraP2 interpolated the bands from 15816 irreducible k-points. The sums over the Fermi surface are at 300 K, without spin–orbit coupling. The plasma frequency is Drude's, unscreened. All electrons are taken to have one mean free path λ, which isn't calculated. Correlations that make electrons heavier are left out.", "These are the figures of the magnetic order that is given, and can change much with that order.", "The remaining notes are on the crystal's structure and ground state.", "r²SCAN binds monovalent Cu in oxides too weakly against divalent Cu and the metal, by about 0.1 eV for each Cu atom in our test against measurement. So it makes Cu₂O unstable against CuO and Cu, though the real one is stable.", "Without a U, r²SCAN can turn an insulating oxide or halide with moments into a metal.", "r²SCAN can give a metal moments that are too large, or that the real one lacks, and can choose the wrong order."], "caution": "Some of these results are doubtful; see the notes after them.", "structure": {"cell": {"a": 9.492, "b": 6.047, "c": 8.81, "beta": 117.59}, "sites": [["Tl", "2a", 0, 0, 0], ["Cu", "4f", 0.25, 0.25, 0.5], ["Se", "4i", 0.4427, 0, 0.2431], ["O", "4i", 0.1808, 0, 0.5487], ["O", "4i", 0.3353, 0, 0.3437], ["O", "4i", 0.3386, 0, 0.0376], ["O", "8j", 0.0592, 0.2717, 0.2964]], "relaxed_in": "r²SCAN", "starting_structure": "a calculated one from the Materials Project"}, "values": {"plasma_frequency_eV": 0.47, "rms_fermi_velocity_1e5_m_per_s": 1.58, "resistivity_times_mean_free_path_1e-16_ohm_m2": 378, "lowest_plasma_frequency_eV": 0.04, "highest_plasma_frequency_eV": 0.8, "resistivity_times_mean_free_path_along_best_axis_1e-16_ohm_m2": 135, "resistivity_times_mean_free_path_along_worst_axis_1e-16_ohm_m2": null, "spin_polarisation_of_current_percent": -100}, "ground_state": {"method": "r²SCAN", "program": "dft", "energy_above_hull_meV_per_atom": 143, "magnetic_order": "ferromagnetic", "kind_of_order_is_decided_in_this_method": false}, "notes_on_the_results": {"notes": ["The plasma frequency is 0.80 eV along b, 0.16 along a and 0.04 normal to the ab plane, with a root mean square of 0.47.", "The resistivity times λ is 135 × 10⁻¹⁶ Ω m² along b, 2000 along a and 33000 normal to the ab plane, with a harmonic mean of 378. A product of over 999 isn't given as a value, since it is only rough, and the k-mesh's noise can make it far too low.", "The mean plasma frequency is 0.00 eV for the majority spin and 0.47 eV for the minority spin, which add in squares. In these sums the two spins have 0.00 and 0.05 states per eV and atom. With one relaxation time, the current's spin polarisation is 100%, in favour of the minority spin.", "These figures aren't quite converged: between the two densest k-meshes that were used, the lowest, the middle and the highest plasma frequency differ by 0.00, 0.01 and 0.04 eV, and their root mean square by 5%.", "A plasma frequency under 0.2 eV may be mostly the k-mesh's noise.", "In this method it has few carriers, whose number rests on a slight overlap of the bands, so these figures are only rough.", "The remaining notes are on the crystal's structure and ground state.", "The magnetic order is undecided, since the lowest states are too close to rank with confidence."]}, "run_times": {"this_property": ["r²SCAN single point with band energies, 45 runs (15 atoms, 480 k-points, spin-polarised): from 45 s (bands at 93 k-points) to 97 s (bands at 648 k-points) on 16 vCPUs (AMD EPYC), summing to 54 min.", "BoltzTraP2, band interpolation and Boltzmann transport, 4 runs (15 atoms, 2 bands): from 2 s (93 irreducible k-points) to 15 s (1,944 irreducible k-points) on 4 vCPUs (AMD EPYC), summing to 24 s.", "BoltzTraP2, band interpolation and Boltzmann transport, 2 runs (15 atoms, 2 bands): 80 s (5,627 irreducible k-points) and 17 min (15,816 irreducible k-points) on 32 vCPUs.", "Together these used 24 vCPU-hours."]}}